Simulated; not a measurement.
{"formula": "Ba5SbP2", "space_group": "I4/mcm", "property": "electric field gradients and quadrupole couplings", "method": {"name": "r²SCAN+rVV10", "program": "dft", "known_error": "In our tests on 74 crystals, none a known magnet or with a U, 83 quadrupole couplings lay typically 10% from the measured ones, but small ones can be far off, and in four salts with nearly degenerate d orbitals Fe's Mössbauer splittings were mostly 1.6 to 3 times too large."}, "notes": ["The gradients are for atoms at rest. Vzz is the tensor's principal value of largest size. A coupling is the size of eQVzz/h, for the isotope's tabulated quadrupole moment Q (Stone, IAEA, INDC(NDS)-0833, 2021). A site's number counts its element's sites in the structure's order.", "Spin–orbit coupling is left out, which can move the gradients at and beside Sb. In our tests it moved some heavy elements' by next to nothing, and Bi's in Bi₂Se₃ by over half.", "The gradients are those of the magnetic state, whose order, uneven filling of the orbitals or slight distortion can give a site a gradient or an asymmetry that the structure's symmetry forbids. Where it makes a site's atoms differ, the largest is given. An NQR line leaves out the hyperfine field of that order, which would split it."], "caution": "Some of these results are doubtful; see the notes after them.", "structure": {"cell": {"a": 8.871, "c": 15.254}, "sites": [["Ba", "4c", 0, 0, 0], ["Ba", "16l", 0.1521, 0.6521, 0.1328], ["Sb", "4a", 0, 0, 0.25], ["P", "8h", 0.3437, 0.8437, 0]], "relaxed_in": "r²SCAN+rVV10", "starting_structure": "a guess, made by putting other elements into another crystal's structure, and relaxing or resizing it with learned potentials"}, "values": {"sites": {"Ba1": {"Vzz_1e21_V_per_m2": 9.87, "asymmetry": 0.0, "isotope": "137Ba", "quadrupole_coupling_size_MHz": 56.3, "highest_NQR_line_MHz": 28.2}, "Ba2": {"Vzz_1e21_V_per_m2": -2.02, "asymmetry": 0.32, "isotope": "137Ba", "quadrupole_coupling_size_MHz": 11.5, "highest_NQR_line_MHz": 5.87}, "Sb": {"Vzz_1e21_V_per_m2": -0.72, "asymmetry": 0.0, "Vzz_axis": "along c (towards a neighbouring Ba)", "isotope": "121Sb", "quadrupole_coupling_size_MHz": 9.45, "highest_NQR_line_MHz": 2.84}, "P": {"Vzz_1e21_V_per_m2": 0.99, "asymmetry": 0.94}}}, "ground_state": {"method": "r²SCAN+rVV10", "program": "dft", "energy_above_hull_meV_per_atom": 0, "magnetic_order": "ferromagnetic", "kind_of_order_is_decided_in_this_method": false}, "notes_on_the_results": {"notes": ["By Löwdin's projections, Sb's p orbital along the axis of Vzz holds 1.32 electrons, and the two across it 1.34 each on average. These counts move charge from anions to cations, so they compare only between sites with like neighbours, and to about 0.03 electron. In our tests an imbalance of under 0.2 electron followed the gradient poorly.", "At Ba1, Ba2 and P, a coarser mesh of k-points may change the gradient by up to a quarter, or by 0.04 × 10²¹ V/m² where it is small.", "Where the asymmetry is near 1, Vzz's sign and axis say little.", "The remaining notes are on the crystal's structure and ground state.", "The magnetic order is undecided, since a rougher run with opposed spins, which are slight within the atomic spheres, ended near or below parallel spins and wasn't followed up. DFT often gives a metal weak moments that the real one lacks, so this one's may not be real.", "The ground state's bands, in r²SCAN+rVV10, touch or overlap only slightly, and that functional can close a real gap."]}, "run_times": {"this_property": ["r²SCAN+rVV10 single point with electric field gradients, 2 runs (16 atoms, spin-polarised): 48 s (144 k-points) and 71 s (7×7×7 k-mesh) on 16 vCPUs (AMD EPYC).", "r²SCAN+rVV10 single point (16 atoms, 144 k-points, spin-polarised): 67 s on 16 vCPUs (AMD EPYC).", "Together these used 50 vCPU-minutes."]}}